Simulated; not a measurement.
{"formula": "YBi(PO4)2", "space_group": "I-4m2", "property": "point defect", "of": {"defect": "Y vacancy"}, "method": {"name": "r²SCAN supercell at one k-point, searched from several starting structures in PBEsol, corrected for its size, and set against HSE06's band edges", "program": "VASP 6.6.1, with our DFT code for the band edges and the permittivity, and pydefect 0.10.1 for the correction"}, "notes": ["Charges from +1 to −3 were calculated, in a supercell of 72 atoms whose images lie 9.9 Å apart. There, at one mean-value k-point, away from Γ, VASP relaxed 30 defect structures with PBEsol, and then, with r²SCAN, the best at each charge that the defect held. A relaxation stops, often at its first step in the second functional, once it is predicted to gain under 4 meV more in the first or 8 meV in the second, and that gain is counted. One that runs out of steps may have up to 50 meV left. The size correction (after Kumagai and Oba) uses a static permittivity of 13.4 to 16.6 by axis.", "The band edges are HSE06's, by our DFT code, 6.2 eV apart. Aligned by the mean electrostatic potential, HSE06's valence-band top lies 0.58 eV below r²SCAN's, and its conduction-band bottom 0.23 eV above r²SCAN's, whose gap is 5.43 eV with the supercell's settings. These values leave out spin–orbit coupling, which narrows the ground state's gap by 1.26 eV. Unless it is said below, a deep level stays put while those edges move, so its depth changes by that edge's shift.", "The remaining notes are on the crystal's structure and ground state.", "With spin–orbit coupling a gap in r²SCAN is usually too narrow, so it needn't be nearer the real one than the gap without."], "caution": "Some of these results are doubtful; see the notes after them.", "values": {"stable_charges": null, "transition_levels": null, "formation_energy_with_fermi_level_at_valence_band_top_eV": null, "formation_energy_with_fermi_level_in_mid_gap_eV": null}, "structure": {"cell": {"a": 7.015, "c": 6.11}, "sites": [["Y", "2a", 0, 0, 0], ["Bi", "2c", 0, 0.5, 0.25], ["P", "2b", 0, 0, 0.5], ["P", "2d", 0, 0.5, 0.75], ["O", "8i", 0.1696, 0, 0.6606], ["O", "8i", 0.3247, 0, 0.0966]], "relaxed_in": "r²SCAN", "starting_structure": "a calculated one, made by putting other elements into a structure from the Materials Project or the Crystallography Open Database and relaxing it with the learned potential PET-OMat"}, "ground_state": {"method": "r²SCAN", "program": "our DFT code", "energy_above_hull_meV_per_atom": 22, "magnetic_order": "none"}, "notes_on_the_results": {"notes": ["The defect's levels aren't settled, since at a charge of +1 the whole cell rearranged. Started from the same rearrangement, the perfect supercell gains nothing that matters in PBEsol, so the rearrangement is the defect's own, and reaches too far for this cell.", "The study goes on without counting those runs of the defect, so none of the numbers below is settled. As the Fermi level rises through the gap, the defect's charge goes from 0 to −1, then −2, then −3. (0/−1) isn't settled: at a charge of 0, a further hole may well be held like the one before it, but this method can't show by how much. (−1/−2) isn't settled: at a charge of −1, a further hole may well be held like the one before it, but this method can't show by how much. (−2/−3) lies 1.50 eV above the valence-band top and 4.74 eV below the conduction-band bottom: its hole traps itself on a pair of O that were 2.47 Å apart. That comes from the closed shell's own orbital, counted from the band edge, which avoids the self-interaction that spreads such a carrier. This level moves with that edge, so HSE06's shift is no part of its depth. It isn't known whether the defect can turn positive.", "At a charge of −3, its 8 nearest O (at first 2.35 to 2.39 Å away) move about 0.15 Å outwards. At a charge of −2 the defect has the trapped hole. It is shared by two O, which close from 2.47 to 2.35 Å and hold 60% and 24% of its orbital.", "Formation energy, not settled: −1.09 eV with the Fermi level in mid-gap (6.49 eV or less at the valence-band top and −10.45 eV at the conduction-band bottom), under the conditions of growth that favour the defect most, with a chemical potential, counted from the element at 0 K, of −10.23 eV for Y, in equilibrium with O₂ gas at 1000 K and 1 bar, solid BiPO₄ from the Materials Project, solid YPO₄ from the Materials Project and solid Bi₂P₄O₁₃ from the Materials Project. Under the conditions that favour it least, it costs 2.95 eV more. Where the energy is below zero, the defect would form until it had moved the Fermi level. These energies put the crystal 22 meV per atom above its competing phases of other formulas, which is within the functional's error, so it is taken as level with them, which narrows the chemical potentials' range or fixes them.", "At a charge of −2 the defect can capture an electron from the conduction-band bottom, which frees 4.74 eV. Its luminescence isn't settled, since its levels aren't, so these numbers are only for information. The atoms then move, by 3.9 amu^½ Å in mass-weighted distance, and give 1.32 eV to phonons, so the emission peaks at 3.42 eV. Of that relaxation, 0.44 eV is the correction for the cell's size, mostly for the ions' polarisation beyond it. The motion and its forces are only those within the cell. By the forces that set off that motion, the phonons' mean energy is 71 meV, and so the Huang–Rhys factor is 19. That makes the band 0.72 eV wide at half its height in the cold, and 0.77 eV at 300 K. The two states' parabolas cross 2.2 eV up, which is the classical barrier to capture without light. Any error in HSE06's gap passes into these energies.", "At a charge of +1 at least one starting structure didn't settle, or rearranged the whole cell, and is left out. At a charge of −1 or above, the vacancy's holes can bond the anions around it in many ways. So further starting structures brought those anions together, or moved one towards the empty site. The most promising new structures, if any, were also relaxed in r²SCAN, and count where it finds them clearly lower. A still lower one isn't ruled out.", "These further numbers aren't settled. States at a charge of 0 and −1 aren't counted, since this method can't put a further, loosely held hole on the same footing as the trapped first one. A state at a charge of +1 isn't counted, since the whole cell rearranged. If they are counted, then by r²SCAN's own states, at +1, 0, −1, −2 and −3, without the trapped one, (0/−1) lies 0.48 eV inside the valence band, (+1/−1) lies 0.56 eV above the valence-band top, (−1/−3) lies 0.87 eV above the valence-band top and the metastable (−1/−2) lies 1.37 eV above the valence-band top. A carrier in a wide orbital is counted from its band edge there, and moves with it from r²SCAN to HSE06. The energy of so spread a hole depends on the cell. At its one k-point, the perfect crystal's highest filled level lies 0.12 eV below the valence-band top.", "The remaining notes are on the crystal's structure and ground state.", "Without spin–orbit coupling, a wide gap in r²SCAN of an oxide of Bi is typically within about 10% of the measured edge of absorption."], "on_the_method": {"known_error": "This sort of defect wasn't checked systematically, but donors' levels deeper than 0.1 eV were 0.4 eV from measured ones on average, and anion vacancies' 0.6 eV; formation energies were 0.5 eV off for Schottky and Frenkel pairs, nearly all in halides, and a like calculation of neutral oxygen vacancies was 0.8 eV off."}}, "run_times": {"this_property": ["Our DFT code, r²SCAN single point (12 atoms, 4×4×4 k-mesh): 8 s on 4 vCPUs (AMD EPYC).", "Our DFT code, HSE06 single point with band energies (12 atoms, 32 k-points, bands at 2 k-points): 12 s on 16 vCPUs (AMD EPYC).", "Our DFT code, r²SCAN single point with band energies (12 atoms, 5×5×5 k-mesh, bands at 4 k-points): 9 s on 4 vCPUs (Intel Xeon).", "Our DFT code, r²SCAN DFPT Γ-point phonons, permittivity and Born charges with their ground state (12 atoms, 4×4×4 k-mesh, further k-points of its own for the field's response): 21 s on 16 vCPUs (AMD EPYC).", "pydefect, finite-size charge corrections, 41 runs: 1 to 4 s each on 4 vCPUs (AMD EPYC), summing to 79 s.", "Its runs, timed or not, include those on the perfect crystal, and any on an element, but not those behind its hull of competing phases."]}}